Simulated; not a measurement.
{"material": "amorphous Zr₁O₁.₂₂N₀.₅₂ on 4H-SiC", "family": "amorphous insulators on GaN and silicon carbide", "design": {"channel": "4H-SiC", "host": "Zr", "guest": "Zr", "share": 0.3, "nitrogen": 0.3}, "what": "one periodic stack of amorphous Zr₁O₁.₂₂N₀.₅₂ and 4H-SiC(0001), with two interfaces", "formula": "Zr36C120H24N22O51Si120", "method": "Quenched from the melt with the learned potential PET-MAD, and partly relaxed in r²SCAN with the channel's inner planes held. The barriers use this stack's line-up, HSE06 edges for the channel, and dielectric-dependent PBE0 edges for the vibrating glass. The channel is two mirrored halves, whose backs are capped with hydrogen and face each other across a gap.", "check_against_measurements": {"summary": "Barriers for holes were compared with 18 photoemission values from three groups, mostly of simple oxides on GaN. A change of insulator within one group's values was 0.63 eV off, against 1.03 eV for predicting no change, but among the metal oxides alone it was hardly better than predicting no change. Barriers for electrons failed the same check (1.6 eV off, no better than no change), and oxynitrides, the interface's own dipole and the other properties are unchecked.", "properties": {"barrier for holes": {"bar": "missed, with an error in a change of 0.63 eV, where 0.5 was allowed and predicting no change gives 1.03", "least_change_taken_as_resolved": "0.65 eV"}}, "failed": {"barrier for electrons": "an error in a change of 1.63 eV, against a bar of 0.50 and 1.60 for predicting no change"}}, "known_limit": "Against 12 measured cases on GaN and SiC, ten of this method's conduction edges were within about 0.8 eV, as often high as low. MgO's was about 3 eV too low, and that of an oxide of Al and Ti 1.5 eV too high. So a change in the barrier for electrons between insulators was no better than predicting none.", "caveats": ["By our own rule, a cell is partly crystallised if its cations' strongest Bragg peak is over half a perfect crystal's. Glassy ones have 0.15 to 0.4 of it, and some lie between.", "The hybrid's gaps of these glasses can miss those of real films by about 2 eV either way. Silica's is 9.9 eV against a measured 8.9 (Afanas'ev and Stesmans, 2000), and MgO's barriers on GaN are 2.3 eV for holes and 0.1 for electrons, against a measured 1.2 and 2.8 (Supardan and colleagues, 2019)."], "quench_ps": 13.8, "partly_crystallised": false, "strongest_bragg_peak_of_the_cations": 0.269, "barriers_ev": {"electrons": -0.552, "holes": 1.356}, "r2scan_gap_at_one_k_point_ev": 1.949, "largest_force_left_ev_angstrom": 0.079, "structure_from_learned_potential": {"lattice_angstrom": [[9.228, 5.328, 0.0], [-9.228, 5.328, 0.0], [0.0, 0.0, 44.002]], "sites_fractional": [["Si", 0.0051, 0.5017, 0.6247], ["Si", 0.169, 0.8351, 0.6249], ["Si", 0.0014, 0.0032, 0.6219], ["Si", 0.1696, 0.3366, 0.6221], ["Si", 0.3372, 0.6702, 0.6222], ["Si", 0.3358, 0.1708, 0.6246], ["Si", 0.5019, 0.5049, 0.6223], ["Si", 0.6682, 0.8381, 0.6208], ["Si", 0.5044, 0.0066, 0.6238], ["Si", 0.6703, 0.3404, 0.622], ["Si", 0.8334, 0.671, 0.6231], ["Si", 0.8374, 0.1705, 0.6231], ["C", 0.1685, 0.6691, 0.6092], ["C", 0.3356, 0.0033, 0.61], ["C", 0.1699, 0.1691, 0.6085], ["C", 0.3364, 0.5037, 0.6079], ["C", 0.502, 0.8392, 0.6084], ["C", 0.5012, 0.3368, 0.6089], ["C", 0.6682, 0.6702, 0.6082], ["C", 0.8352, 0.0033, 0.6079], ["C", 0.6697, 0.172, 0.6089], ["C", 0.8383, 0.5056, 0.6094], ["C", 0.0018, 0.8348, 0.6092], ["C", 0.0022, 0.3366, 0.6084], ["Si", 0.1665, 0.6669, 0.5661], ["Si", 0.3335, 0.0005, 0.5664], ["Si", 0.1675, 0.1669, 0.5657], ["Si", 0.3337, 0.5005, 0.5654], ["Si", 0.4999, 0.8346, 0.5655], ["Si", 0.4995, 0.3334, 0.5658], ["Si", 0.667, 0.6671, 0.5653], ["Si", 0.8339, 0.0008, 0.5653], ["Si", 0.667, 0.1675, 0.5658], ["Si", 0.8348, 0.5011, 0.566], ["Si", 0.0005, 0.8332, 0.566], ["Si", 0.0002, 0.3342, 0.5658], ["C", 0.1667, 0.5, 0.5514], ["C", 0.3333, 0.8333, 0.5514], ["C", 0.1667, 1.0, 0.5514], ["C", 0.3333, 0.3333, 0.5514], ["C", 0.5, 0.6667, 0.5514], ["C", 0.5, 0.1667, 0.5514], ["C", 0.6667, 0.5, 0.5514], ["C", 0.8333, 0.8333, 0.5514], ["C", 0.6667, 1.0, 0.5514], ["C", 0.8333, 0.3333, 0.5514], ["C", 0.0, 0.6667, 0.5514], ["C", 0.0, 0.1667, 0.5514], ["Si", 0.1667, 0.5, 0.5084], ["Si", 0.3333, 0.8333, 0.5084], ["Si", 0.1667, 1.0, 0.5084], ["Si", 0.3333, 0.3333, 0.5084], ["Si", 0.5, 0.6667, 0.5084], ["Si", 0.5, 0.1667, 0.5084], ["Si", 0.6667, 0.5, 0.5084], ["Si", 0.8333, 0.8333, 0.5084], ["Si", 0.6667, 1.0, 0.5084], ["Si", 0.8333, 0.3333, 0.5084], ["Si", 0.0, 0.6667, 0.5084], ["Si", 0.0, 0.1667, 0.5084], ["C", 0.1667, 0.6667, 0.494], ["C", 0.3333, 0.0, 0.494], ["C", 0.1667, 0.1667, 0.494], ["C", 0.3333, 0.5, 0.494], ["C", 0.5, 0.8333, 0.494], ["C", 0.5, 0.3333, 0.494], ["C", 0.6667, 0.6667, 0.494], ["C", 0.8333, 0.0, 0.494], ["C", 0.6667, 0.1667, 0.494], ["C", 0.8333, 0.5, 0.494], ["C", 0.0, 0.8333, 0.494], ["C", 0.0, 0.3333, 0.494], ["Si", 0.1667, 0.6667, 0.4511], ["Si", 0.3333, 0.0, 0.4511], ["Si", 0.1667, 0.1667, 0.4511], ["Si", 0.3333, 0.5, 0.4511], ["Si", 0.5, 0.8333, 0.4511], ["Si", 0.5, 0.3333, 0.4511], ["Si", 0.6667, 0.6667, 0.4511], ["Si", 0.8333, 0.0, 0.4511], ["Si", 0.6667, 0.1667, 0.4511], ["Si", 0.8333, 0.5, 0.4511], ["Si", 0.0, 0.8333, 0.4511], ["Si", 0.0, 0.3333, 0.4511], ["C", 1.0, 0.5, 0.437], ["C", 0.1667, 0.8333, 0.437], ["C", 0.0, 0.0, 0.437], ["C", 0.1667, 0.3333, 0.437], ["C", 0.3333, 0.6667, 0.437], ["C", 0.3333, 0.1667, 0.437], ["C", 0.5, 0.5, 0.437], ["C", 0.6667, 0.8333, 0.437], ["C", 0.5, 1.0, 0.437], ["C", 0.6667, 0.3333, 0.437], ["C", 0.8333, 0.6667, 0.437], ["C", 0.8333, 0.1667, 0.437], ["Si", 1.0, 0.5, 0.3939], ["Si", 0.1667, 0.8333, 0.3939], ["Si", 0.0, 0.0, 0.3939], ["Si", 0.1667, 0.3333, 0.3939], ["Si", 0.3333, 0.6667, 0.3939], ["Si", 0.3333, 0.1667, 0.3939], ["Si", 0.5, 0.5, 0.3939], ["Si", 0.6667, 0.8333, 0.3939], ["Si", 0.5, 1.0, 0.3939], ["Si", 0.6667, 0.3333, 0.3939], ["Si", 0.8333, 0.6667, 0.3939], ["Si", 0.8333, 0.1667, 0.3939], ["C", 0.1667, 0.6667, 0.3796], ["C", 0.3333, 0.0, 0.3796], ["C", 0.1667, 0.1667, 0.3796], ["C", 0.3333, 0.5, 0.3796], ["C", 0.5, 0.8333, 0.3796], ["C", 0.5, 0.3333, 0.3796], ["C", 0.6667, 0.6667, 0.3796], ["C", 0.8333, 0.0, 0.3796], ["C", 0.6667, 0.1667, 0.3796], ["C", 0.8333, 0.5, 0.3796], ["C", 0.0, 0.8333, 0.3796], ["C", 0.0, 0.3333, 0.3796], ["H", 0.1667, 0.6667, 0.3553], ["H", 0.3333, 0.0, 0.3553], ["H", 0.1667, 0.1667, 0.3553], ["H", 0.3333, 0.5, 0.3553], ["H", 0.5, 0.8333, 0.3553], ["H", 0.5, 0.3333, 0.3553], ["H", 0.6667, 0.6667, 0.3553], ["H", 0.8333, 0.0, 0.3553], ["H", 0.6667, 0.1667, 0.3553], ["H", 0.8333, 0.5, 0.3553], ["H", 0.0, 0.8333, 0.3553], ["H", 0.0, 0.3333, 0.3553], ["Si", 0.0012, 0.4994, 0.0002], ["Si", 0.166, 0.8304, 0.9987], ["Si", 0.9959, 0.9965, 0.9981], ["Si", 0.1665, 0.333, 0.9995], ["Si", 0.3335, 0.6654, 0.9992], ["Si", 0.3326, 0.1684, 0.9983], ["Si", 0.5002, 0.4992, 0.0011], ["Si", 0.6658, 0.8358, 0.0018], ["Si", 0.4958, 0.9971, 0.0001], ["Si", 0.6642, 0.3346, 0.9989], ["Si", 0.8331, 0.6677, 0.0004], ["Si", 0.8339, 0.1651, 0.9986], ["C", 0.1663, 0.6651, 0.0141], ["C", 0.3305, 0.0002, 0.0132], ["C", 0.1644, 0.1644, 0.0127], ["C", 0.3332, 0.4987, 0.0142], ["C", 0.498, 0.8328, 0.0148], ["C", 0.4989, 0.3324, 0.0143], ["C", 0.6662, 0.6676, 0.0145], ["C", 0.8336, 0.0008, 0.0144], ["C", 0.6662, 0.1669, 0.013], ["C", 0.8332, 0.4993, 0.0137], ["C", 0.0005, 0.8335, 0.0135], ["C", 0.9991, 0.3323, 0.0138], ["Si", 0.1665, 0.6664, 0.057], ["Si", 0.3326, 0.0002, 0.0566], ["Si", 0.1662, 0.166, 0.0564], ["Si", 0.3331, 0.4997, 0.0571], ["Si", 0.4995, 0.8333, 0.0574], ["Si", 0.4997, 0.3327, 0.0572], ["Si", 0.6666, 0.6668, 0.0575], ["Si", 0.8337, 0.0006, 0.0572], ["Si", 0.6668, 0.1669, 0.0566], ["Si", 0.8334, 0.4997, 0.057], ["Si", 0.0005, 0.8337, 0.0567], ["Si", 0.9997, 0.3331, 0.057], ["C", 0.1667, 0.5, 0.0714], ["C", 0.3333, 0.8333, 0.0714], ["C", 0.1667, 1.0, 0.0714], ["C", 0.3333, 0.3333, 0.0714], ["C", 0.5, 0.6667, 0.0714], ["C", 0.5, 0.1667, 0.0714], ["C", 0.6667, 0.5, 0.0714], ["C", 0.8333, 0.8333, 0.0714], ["C", 0.6667, 1.0, 0.0714], ["C", 0.8333, 0.3333, 0.0714], ["C", 0.0, 0.6667, 0.0714], ["C", 0.0, 0.1667, 0.0714], ["Si", 0.1667, 0.5, 0.1144], ["Si", 0.3333, 0.8333, 0.1144], ["Si", 0.1667, 1.0, 0.1144], ["Si", 0.3333, 0.3333, 0.1144], ["Si", 0.5, 0.6667, 0.1144], ["Si", 0.5, 0.1667, 0.1144], ["Si", 0.6667, 0.5, 0.1144], ["Si", 0.8333, 0.8333, 0.1144], ["Si", 0.6667, 1.0, 0.1144], ["Si", 0.8333, 0.3333, 0.1144], ["Si", 0.0, 0.6667, 0.1144], ["Si", 0.0, 0.1667, 0.1144], ["C", 0.1667, 0.6667, 0.1288], ["C", 0.3333, 0.0, 0.1288], ["C", 0.1667, 0.1667, 0.1288], ["C", 0.3333, 0.5, 0.1288], ["C", 0.5, 0.8333, 0.1288], ["C", 0.5, 0.3333, 0.1288], ["C", 0.6667, 0.6667, 0.1288], ["C", 0.8333, 0.0, 0.1288], ["C", 0.6667, 0.1667, 0.1288], ["C", 0.8333, 0.5, 0.1288], ["C", 0.0, 0.8333, 0.1288], ["C", 0.0, 0.3333, 0.1288], ["Si", 0.1667, 0.6667, 0.1717], ["Si", 0.3333, 0.0, 0.1717], ["Si", 0.1667, 0.1667, 0.1717], ["Si", 0.3333, 0.5, 0.1717], ["Si", 0.5, 0.8333, 0.1717], ["Si", 0.5, 0.3333, 0.1717], ["Si", 0.6667, 0.6667, 0.1717], ["Si", 0.8333, 0.0, 0.1717], ["Si", 0.6667, 0.1667, 0.1717], ["Si", 0.8333, 0.5, 0.1717], ["Si", 0.0, 0.8333, 0.1717], ["Si", 0.0, 0.3333, 0.1717], ["C", 1.0, 0.5, 0.1859], ["C", 0.1667, 0.8333, 0.1859], ["C", 0.0, 0.0, 0.1859], ["C", 0.1667, 0.3333, 0.1859], ["C", 0.3333, 0.6667, 0.1859], ["C", 0.3333, 0.1667, 0.1859], ["C", 0.5, 0.5, 0.1859], ["C", 0.6667, 0.8333, 0.1859], ["C", 0.5, 1.0, 0.1859], ["C", 0.6667, 0.3333, 0.1859], ["C", 0.8333, 0.6667, 0.1859], ["C", 0.8333, 0.1667, 0.1859], ["Si", 1.0, 0.5, 0.2289], ["Si", 0.1667, 0.8333, 0.2289], ["Si", 0.0, 0.0, 0.2289], ["Si", 0.1667, 0.3333, 0.2289], ["Si", 0.3333, 0.6667, 0.2289], ["Si", 0.3333, 0.1667, 0.2289], ["Si", 0.5, 0.5, 0.2289], ["Si", 0.6667, 0.8333, 0.2289], ["Si", 0.5, 1.0, 0.2289], ["Si", 0.6667, 0.3333, 0.2289], ["Si", 0.8333, 0.6667, 0.2289], ["Si", 0.8333, 0.1667, 0.2289], ["C", 0.1667, 0.6667, 0.2432], ["C", 0.3333, 0.0, 0.2432], ["C", 0.1667, 0.1667, 0.2432], ["C", 0.3333, 0.5, 0.2432], ["C", 0.5, 0.8333, 0.2432], ["C", 0.5, 0.3333, 0.2432], ["C", 0.6667, 0.6667, 0.2432], ["C", 0.8333, 0.0, 0.2432], ["C", 0.6667, 0.1667, 0.2432], ["C", 0.8333, 0.5, 0.2432], ["C", 0.0, 0.8333, 0.2432], ["C", 0.0, 0.3333, 0.2432], ["H", 0.1667, 0.6667, 0.2675], ["H", 0.3333, 0.0, 0.2675], ["H", 0.1667, 0.1667, 0.2675], ["H", 0.3333, 0.5, 0.2675], ["H", 0.5, 0.8333, 0.2675], ["H", 0.5, 0.3333, 0.2675], ["H", 0.6667, 0.6667, 0.2675], ["H", 0.8333, 0.0, 0.2675], ["H", 0.6667, 0.1667, 0.2675], ["H", 0.8333, 0.5, 0.2675], ["H", 0.0, 0.8333, 0.2675], ["H", 0.0, 0.3333, 0.2675], ["Zr", 0.0239, 0.385, 0.8199], ["O", 0.0044, 0.0, 0.6589], ["N", 0.8195, 0.3513, 0.8302], ["Zr", 0.1718, 0.0096, 0.8157], ["O", 0.5215, 0.1847, 0.9047], ["Zr", 0.5851, 0.4756, 0.7524], ["O", 0.381, 0.7543, 0.8461], ["O", 0.1686, 0.8162, 0.9619], ["N", 0.6591, 0.3416, 0.959], ["Zr", 0.1419, 0.9908, 0.6873], ["O", 0.1568, 0.5083, 0.9063], ["O", 0.6877, 0.4687, 0.9024], ["O", 0.032, 0.6602, 0.7189], ["O", 0.1589, 0.3357, 0.9624], ["O", 0.4334, 0.7511, 0.7807], ["N", 0.5809, 0.1029, 0.8459], ["O", 0.5766, 0.0753, 0.7196], ["O", 0.4169, 0.7427, 0.9045], ["O", 0.2658, 0.1848, 0.8445], ["O", 0.1625, 0.5318, 0.7866], ["O", 0.8618, 0.153, 0.7231], ["Zr", 0.3361, 0.3569, 0.6897], ["O", 0.6726, 0.3553, 0.6597], ["O", 0.6564, 0.0126, 0.9059], ["Zr", 0.0705, 0.8163, 0.7526], ["N", 0.8365, 0.1614, 0.9588], ["O", 0.8474, 0.6564, 0.8526], ["N", 0.0111, 0.5005, 0.665], ["O", 0.3616, 0.1669, 0.7941], ["O", 0.7333, 0.5913, 0.719], ["Zr", 0.7565, 0.2423, 0.7528], ["Zr", 0.0188, 0.33, 0.9323], ["Zr", 0.2458, 0.7238, 0.8119], ["N", 0.075, 0.0045, 0.7743], ["Zr", 0.6896, 0.3067, 0.8715], ["O", 0.3443, 0.1915, 0.9609], ["Zr", 0.86, 0.5339, 0.6905], ["N", 0.1776, 0.3382, 0.6604], ["O", 0.9416, 0.1643, 0.8366], ["Zr", 0.0845, 0.168, 0.8648], ["N", 0.7083, 0.865, 0.7186], ["Zr", 0.7438, 0.079, 0.8166], ["N", 0.6015, 0.0792, 0.7804], ["Zr", 0.512, 0.6674, 0.9358], ["O", 0.6854, 0.6288, 0.789], ["O", 0.0107, 0.6638, 0.908], ["Zr", 0.5976, 0.7465, 0.8068], ["O", 0.8143, 0.6653, 0.6612], ["Zr", 0.533, 0.2056, 0.6904], ["N", 0.4606, 0.2931, 0.7231], ["Zr", 0.4778, 0.9323, 0.8773], ["O", 0.4942, 0.9968, 0.9629], ["Zr", 0.4337, 0.9314, 0.7516], ["O", 0.998, 0.1539, 0.9062], ["N", 0.8421, 0.1642, 0.6618], ["O", 0.6678, 0.8937, 0.8395], ["N", 0.3723, 0.4173, 0.7742], ["Zr", 0.5595, 0.2183, 0.809], ["Zr", 0.3087, 0.5577, 0.7509], ["Zr", 0.3266, 0.5599, 0.8745], ["Zr", 0.2686, 0.1852, 0.7511], ["O", 0.0374, 0.952, 0.8546], ["O", 0.8306, 0.6609, 0.9633], ["Zr", 0.8228, 0.9632, 0.9308], ["Zr", 0.8066, 0.5374, 0.8124], ["O", 0.3428, 0.6755, 0.6592], ["O", 0.271, 0.8672, 0.8937], ["O", 0.1622, 0.4821, 0.7173], ["O", 0.5063, 0.5008, 0.9631], ["N", 0.3442, 0.1778, 0.6649], ["Zr", 0.652, 0.6903, 0.6922], ["O", 0.4636, 0.5564, 0.7184], ["N", 0.151, 0.2033, 0.7169], ["O", 0.2259, 0.8789, 0.836], ["O", 0.0796, 0.5988, 0.8415], ["N", 0.6915, 0.38, 0.7748], ["O", 0.9721, 0.9817, 0.9612], ["O", 0.2722, 0.9898, 0.7287], ["Zr", 0.3892, 0.3862, 0.8232], ["N", 0.5857, 0.3858, 0.8392], ["Zr", 0.2241, 0.7157, 0.9303], ["O", 0.9858, 0.6861, 0.789], ["Zr", 0.0635, 0.766, 0.8682], ["O", 0.5051, 0.5137, 0.6601], ["N", 0.441, 0.4859, 0.9023], ["Zr", 0.649, 0.6079, 0.8761], ["O", 0.8345, 0.3328, 0.9091], ["O", 0.7639, 0.3444, 0.7119], ["N", 0.501, 0.5913, 0.8413], ["O", 0.3519, 0.7549, 0.7249], ["Zr", 0.8434, 0.5237, 0.9356], ["Zr", 0.4824, 0.3351, 0.9313], ["O", 0.0008, 0.496, 0.9611], ["Zr", 0.691, 0.0082, 0.6891], ["N", 0.1979, 0.3857, 0.8458], ["Zr", 0.0175, 0.3026, 0.6896], ["O", 0.6639, 0.8388, 0.6585], ["O", 0.9072, 0.2494, 0.7823], ["N", 0.343, 0.6685, 0.9608], ["O", 0.2606, 0.8736, 0.7792], ["N", 0.7127, 0.7712, 0.9068], ["O", 0.7661, 0.9369, 0.7839], ["Zr", 0.6518, 0.1504, 0.9383], ["O", 0.9765, 0.8854, 0.7203], ["Zr", 0.8925, 0.9972, 0.7454], ["Zr", 0.2025, 0.6793, 0.6884], ["O", 0.5228, 0.0227, 0.6617], ["O", 0.6657, 0.8377, 0.964], ["N", 0.1708, 0.8356, 0.6644]]}, "structure_after_r2scan": {"lattice_angstrom": [[9.228, 5.328, 0.0], [-9.228, 5.328, 0.0], [0.0, 0.0, 44.002]], "sites_fractional": [["Si", 0.0037, 0.5002, 0.6248], ["Si", 0.1682, 0.8338, 0.6245], ["Si", 0.001, 0.002, 0.622], ["Si", 0.1692, 0.3356, 0.6223], ["Si", 0.3363, 0.6692, 0.6223], ["Si", 0.3346, 0.1685, 0.6244], ["Si", 0.5012, 0.5038, 0.6223], ["Si", 0.6676, 0.8363, 0.6212], ["Si", 0.5039, 0.0049, 0.6236], ["Si", 0.6687, 0.3384, 0.622], ["Si", 0.8322, 0.6697, 0.6232], ["Si", 0.8367, 0.1691, 0.6235], ["C", 0.1678, 0.6676, 0.6092], ["C", 0.3353, 0.0019, 0.6099], ["C", 0.1691, 0.168, 0.6086], ["C", 0.3358, 0.503, 0.6081], ["C", 0.5017, 0.8377, 0.6086], ["C", 0.5004, 0.3356, 0.609], ["C", 0.6674, 0.6692, 0.6083], ["C", 0.8345, 0.0018, 0.6082], ["C", 0.6693, 0.1709, 0.609], ["C", 0.8369, 0.5041, 0.6096], ["C", 0.0008, 0.8338, 0.6092], ["C", 0.0017, 0.3353, 0.6087], ["Si", 0.1663, 0.6665, 0.5661], ["Si", 0.3335, 0.0003, 0.5663], ["Si", 0.1674, 0.1668, 0.5658], ["Si", 0.3336, 0.5004, 0.5655], ["Si", 0.4999, 0.8343, 0.5656], ["Si", 0.4993, 0.3331, 0.5658], ["Si", 0.6668, 0.667, 0.5654], ["Si", 0.8337, 0.0005, 0.5655], ["Si", 0.6671, 0.1673, 0.5659], ["Si", 0.8346, 0.5009, 0.566], ["Si", 0.0001, 0.8329, 0.566], ["Si", 0.0001, 0.3338, 0.5658], ["C", 0.1667, 0.5, 0.5514], ["C", 0.3333, 0.8333, 0.5514], ["C", 0.1667, 1.0, 0.5514], ["C", 0.3333, 0.3333, 0.5514], ["C", 0.5, 0.6667, 0.5514], ["C", 0.5, 0.1667, 0.5514], ["C", 0.6667, 0.5, 0.5514], ["C", 0.8333, 0.8333, 0.5514], ["C", 0.6667, 1.0, 0.5514], ["C", 0.8333, 0.3333, 0.5514], ["C", 0.0, 0.6667, 0.5514], ["C", 0.0, 0.1667, 0.5514], ["Si", 0.1667, 0.5, 0.5084], ["Si", 0.3333, 0.8333, 0.5084], ["Si", 0.1667, 1.0, 0.5084], ["Si", 0.3333, 0.3333, 0.5084], ["Si", 0.5, 0.6667, 0.5084], ["Si", 0.5, 0.1667, 0.5084], ["Si", 0.6667, 0.5, 0.5084], ["Si", 0.8333, 0.8333, 0.5084], ["Si", 0.6667, 1.0, 0.5084], ["Si", 0.8333, 0.3333, 0.5084], ["Si", 0.0, 0.6667, 0.5084], ["Si", 0.0, 0.1667, 0.5084], ["C", 0.1667, 0.6667, 0.494], ["C", 0.3333, 0.0, 0.494], ["C", 0.1667, 0.1667, 0.494], ["C", 0.3333, 0.5, 0.494], ["C", 0.5, 0.8333, 0.494], ["C", 0.5, 0.3333, 0.494], ["C", 0.6667, 0.6667, 0.494], ["C", 0.8333, 0.0, 0.494], ["C", 0.6667, 0.1667, 0.494], ["C", 0.8333, 0.5, 0.494], ["C", 0.0, 0.8333, 0.494], ["C", 0.0, 0.3333, 0.494], ["Si", 0.1667, 0.6667, 0.4511], ["Si", 0.3333, 0.0, 0.4511], ["Si", 0.1667, 0.1667, 0.4511], ["Si", 0.3333, 0.5, 0.4511], ["Si", 0.5, 0.8333, 0.4511], ["Si", 0.5, 0.3333, 0.4511], ["Si", 0.6667, 0.6667, 0.4511], ["Si", 0.8333, 0.0, 0.4511], ["Si", 0.6667, 0.1667, 0.4511], ["Si", 0.8333, 0.5, 0.4511], ["Si", 0.0, 0.8333, 0.4511], ["Si", 0.0, 0.3333, 0.4511], ["C", 1.0, 0.5, 0.437], ["C", 0.1667, 0.8333, 0.437], ["C", 0.0, 0.0, 0.437], ["C", 0.1667, 0.3333, 0.437], ["C", 0.3333, 0.6667, 0.437], ["C", 0.3333, 0.1667, 0.437], ["C", 0.5, 0.5, 0.437], ["C", 0.6667, 0.8333, 0.437], ["C", 0.5, 1.0, 0.437], ["C", 0.6667, 0.3333, 0.437], ["C", 0.8333, 0.6667, 0.437], ["C", 0.8333, 0.1667, 0.437], ["Si", 1.0, 0.5, 0.3939], ["Si", 0.1667, 0.8333, 0.3939], ["Si", 0.0, 0.0, 0.3939], ["Si", 0.1667, 0.3333, 0.3939], ["Si", 0.3333, 0.6667, 0.3939], ["Si", 0.3333, 0.1667, 0.3939], ["Si", 0.5, 0.5, 0.3939], ["Si", 0.6667, 0.8333, 0.3939], ["Si", 0.5, 1.0, 0.3939], ["Si", 0.6667, 0.3333, 0.3939], ["Si", 0.8333, 0.6667, 0.3939], ["Si", 0.8333, 0.1667, 0.3939], ["C", 0.1667, 0.6667, 0.3796], ["C", 0.3333, 0.0, 0.3796], ["C", 0.1667, 0.1667, 0.3796], ["C", 0.3333, 0.5, 0.3796], ["C", 0.5, 0.8333, 0.3796], ["C", 0.5, 0.3333, 0.3796], ["C", 0.6667, 0.6667, 0.3796], ["C", 0.8333, 0.0, 0.3796], ["C", 0.6667, 0.1667, 0.3796], ["C", 0.8333, 0.5, 0.3796], ["C", 0.0, 0.8333, 0.3796], ["C", 0.0, 0.3333, 0.3796], ["H", 0.1667, 0.6667, 0.3553], ["H", 0.3333, 0.0, 0.3553], ["H", 0.1667, 0.1667, 0.3553], ["H", 0.3333, 0.5, 0.3553], ["H", 0.5, 0.8333, 0.3553], ["H", 0.5, 0.3333, 0.3553], ["H", 0.6667, 0.6667, 0.3553], ["H", 0.8333, 0.0, 0.3553], ["H", 0.6667, 0.1667, 0.3553], ["H", 0.8333, 0.5, 0.3553], ["H", 0.0, 0.8333, 0.3553], ["H", 0.0, 0.3333, 0.3553], ["Si", 0.0002, 0.4976, 0.0003], ["Si", 0.1658, 0.829, 0.9988], ["Si", 0.9952, 0.9944, 0.9985], ["Si", 0.1654, 0.3312, 0.9997], ["Si", 0.3329, 0.664, 0.9993], ["Si", 0.3314, 0.1661, 0.9988], ["Si", 0.4993, 0.4971, 0.0015], ["Si", 0.6647, 0.8332, 0.0018], ["Si", 0.4954, 0.9956, 0.0005], ["Si", 0.6631, 0.3321, 0.9991], ["Si", 0.8327, 0.6657, 0.0006], ["Si", 0.8324, 0.1625, 0.9987], ["C", 0.1657, 0.6635, 0.0141], ["C", 0.3301, 0.9986, 0.0134], ["C", 0.1634, 0.1628, 0.0129], ["C", 0.3323, 0.497, 0.0142], ["C", 0.4978, 0.8313, 0.0149], ["C", 0.4981, 0.3307, 0.0145], ["C", 0.6658, 0.6657, 0.0146], ["C", 0.8325, 0.9984, 0.0144], ["C", 0.6655, 0.1651, 0.0133], ["C", 0.8325, 0.4976, 0.0139], ["C", 0.0003, 0.8318, 0.0135], ["C", 0.9982, 0.3306, 0.0138], ["Si", 0.1665, 0.666, 0.057], ["Si", 0.3323, 0.9998, 0.0567], ["Si", 0.1659, 0.1656, 0.0565], ["Si", 0.3329, 0.4994, 0.0571], ["Si", 0.4993, 0.8329, 0.0574], ["Si", 0.4995, 0.3325, 0.0572], ["Si", 0.6666, 0.6666, 0.0575], ["Si", 0.8334, 0.0002, 0.0572], ["Si", 0.6668, 0.1667, 0.0567], ["Si", 0.8332, 0.4992, 0.057], ["Si", 0.0004, 0.8334, 0.0567], ["Si", 0.9994, 0.3327, 0.057], ["C", 0.1667, 0.5, 0.0714], ["C", 0.3333, 0.8333, 0.0714], ["C", 0.1667, 1.0, 0.0714], ["C", 0.3333, 0.3333, 0.0714], ["C", 0.5, 0.6667, 0.0714], ["C", 0.5, 0.1667, 0.0714], ["C", 0.6667, 0.5, 0.0714], ["C", 0.8333, 0.8333, 0.0714], ["C", 0.6667, 1.0, 0.0714], ["C", 0.8333, 0.3333, 0.0714], ["C", 0.0, 0.6667, 0.0714], ["C", 0.0, 0.1667, 0.0714], ["Si", 0.1667, 0.5, 0.1144], ["Si", 0.3333, 0.8333, 0.1144], ["Si", 0.1667, 1.0, 0.1144], ["Si", 0.3333, 0.3333, 0.1144], ["Si", 0.5, 0.6667, 0.1144], ["Si", 0.5, 0.1667, 0.1144], ["Si", 0.6667, 0.5, 0.1144], ["Si", 0.8333, 0.8333, 0.1144], ["Si", 0.6667, 1.0, 0.1144], ["Si", 0.8333, 0.3333, 0.1144], ["Si", 0.0, 0.6667, 0.1144], ["Si", 0.0, 0.1667, 0.1144], ["C", 0.1667, 0.6667, 0.1288], ["C", 0.3333, 0.0, 0.1288], ["C", 0.1667, 0.1667, 0.1288], ["C", 0.3333, 0.5, 0.1288], ["C", 0.5, 0.8333, 0.1288], ["C", 0.5, 0.3333, 0.1288], ["C", 0.6667, 0.6667, 0.1288], ["C", 0.8333, 0.0, 0.1288], ["C", 0.6667, 0.1667, 0.1288], ["C", 0.8333, 0.5, 0.1288], ["C", 0.0, 0.8333, 0.1288], ["C", 0.0, 0.3333, 0.1288], ["Si", 0.1667, 0.6667, 0.1717], ["Si", 0.3333, 0.0, 0.1717], ["Si", 0.1667, 0.1667, 0.1717], ["Si", 0.3333, 0.5, 0.1717], ["Si", 0.5, 0.8333, 0.1717], ["Si", 0.5, 0.3333, 0.1717], ["Si", 0.6667, 0.6667, 0.1717], ["Si", 0.8333, 0.0, 0.1717], ["Si", 0.6667, 0.1667, 0.1717], ["Si", 0.8333, 0.5, 0.1717], ["Si", 0.0, 0.8333, 0.1717], ["Si", 0.0, 0.3333, 0.1717], ["C", 1.0, 0.5, 0.1859], ["C", 0.1667, 0.8333, 0.1859], ["C", 0.0, 0.0, 0.1859], ["C", 0.1667, 0.3333, 0.1859], ["C", 0.3333, 0.6667, 0.1859], ["C", 0.3333, 0.1667, 0.1859], ["C", 0.5, 0.5, 0.1859], ["C", 0.6667, 0.8333, 0.1859], ["C", 0.5, 1.0, 0.1859], ["C", 0.6667, 0.3333, 0.1859], ["C", 0.8333, 0.6667, 0.1859], ["C", 0.8333, 0.1667, 0.1859], ["Si", 1.0, 0.5, 0.2289], ["Si", 0.1667, 0.8333, 0.2289], ["Si", 0.0, 0.0, 0.2289], ["Si", 0.1667, 0.3333, 0.2289], ["Si", 0.3333, 0.6667, 0.2289], ["Si", 0.3333, 0.1667, 0.2289], ["Si", 0.5, 0.5, 0.2289], ["Si", 0.6667, 0.8333, 0.2289], ["Si", 0.5, 1.0, 0.2289], ["Si", 0.6667, 0.3333, 0.2289], ["Si", 0.8333, 0.6667, 0.2289], ["Si", 0.8333, 0.1667, 0.2289], ["C", 0.1667, 0.6667, 0.2432], ["C", 0.3333, 0.0, 0.2432], ["C", 0.1667, 0.1667, 0.2432], ["C", 0.3333, 0.5, 0.2432], ["C", 0.5, 0.8333, 0.2432], ["C", 0.5, 0.3333, 0.2432], ["C", 0.6667, 0.6667, 0.2432], ["C", 0.8333, 0.0, 0.2432], ["C", 0.6667, 0.1667, 0.2432], ["C", 0.8333, 0.5, 0.2432], ["C", 0.0, 0.8333, 0.2432], ["C", 0.0, 0.3333, 0.2432], ["H", 0.1667, 0.6667, 0.2675], ["H", 0.3333, 0.0, 0.2675], ["H", 0.1667, 0.1667, 0.2675], ["H", 0.3333, 0.5, 0.2675], ["H", 0.5, 0.8333, 0.2675], ["H", 0.5, 0.3333, 0.2675], ["H", 0.6667, 0.6667, 0.2675], ["H", 0.8333, 0.0, 0.2675], ["H", 0.6667, 0.1667, 0.2675], ["H", 0.8333, 0.5, 0.2675], ["H", 0.0, 0.8333, 0.2675], ["H", 0.0, 0.3333, 0.2675], ["Zr", 0.015, 0.3702, 0.8197], ["O", 0.0049, 1.0, 0.6591], ["N", 0.8078, 0.3334, 0.8295], ["Zr", 0.1658, 0.0005, 0.8156], ["O", 0.5186, 0.1845, 0.9057], ["Zr", 0.5839, 0.4692, 0.7526], ["O", 0.3578, 0.7293, 0.8451], ["O", 0.1693, 0.8146, 0.9619], ["N", 0.6583, 0.3364, 0.9593], ["Zr", 0.1385, 0.9822, 0.6871], ["O", 0.1512, 0.5026, 0.9066], ["O", 0.685, 0.4641, 0.903], ["O", 0.0256, 0.6619, 0.7173], ["O", 0.1566, 0.3331, 0.9625], ["O", 0.4219, 0.7368, 0.7806], ["N", 0.5718, 0.0964, 0.8466], ["O", 0.5708, 0.0677, 0.7197], ["O", 0.4152, 0.7307, 0.9038], ["O", 0.2603, 0.1751, 0.8449], ["O", 0.1519, 0.5146, 0.7864], ["O", 0.8562, 0.1442, 0.7233], ["Zr", 0.3363, 0.3515, 0.6888], ["O", 0.6694, 0.3507, 0.6599], ["O", 0.651, 0.0038, 0.9059], ["Zr", 0.0644, 0.8129, 0.7517], ["N", 0.8327, 0.1568, 0.9589], ["O", 0.8407, 0.6468, 0.8526], ["N", 0.0076, 0.4973, 0.6649], ["O", 0.3555, 0.1622, 0.7945], ["O", 0.729, 0.5863, 0.7191], ["Zr", 0.7486, 0.2333, 0.7529], ["Zr", 0.0156, 0.324, 0.9326], ["Zr", 0.2295, 0.7087, 0.8105], ["N", 0.0692, 0.0013, 0.7743], ["Zr", 0.6815, 0.2985, 0.8723], ["O", 0.3417, 0.1861, 0.9615], ["Zr", 0.8528, 0.5258, 0.6897], ["N", 0.1777, 0.3379, 0.6608], ["O", 0.9313, 0.151, 0.8374], ["Zr", 0.0764, 0.1547, 0.865], ["N", 0.6983, 0.858, 0.7199], ["Zr", 0.7341, 0.0721, 0.8175], ["N", 0.5936, 0.0703, 0.7807], ["Zr", 0.5085, 0.661, 0.9362], ["O", 0.6736, 0.6168, 0.79], ["O", 0.0094, 0.6607, 0.9085], ["Zr", 0.5849, 0.7361, 0.8071], ["O", 0.8124, 0.6621, 0.6613], ["Zr", 0.5298, 0.1988, 0.6902], ["N", 0.4556, 0.2845, 0.7234], ["Zr", 0.4812, 0.9139, 0.8745], ["O", 0.4936, 0.9945, 0.9634], ["Zr", 0.4258, 0.9223, 0.7512], ["O", 0.9952, 0.1474, 0.9067], ["N", 0.8407, 0.1629, 0.6623], ["O", 0.6377, 0.8842, 0.8411], ["N", 0.3659, 0.4074, 0.7743], ["Zr", 0.5526, 0.2109, 0.8097], ["Zr", 0.2984, 0.5462, 0.7501], ["Zr", 0.3173, 0.5468, 0.8753], ["Zr", 0.2638, 0.1852, 0.7514], ["O", 0.0324, 0.9411, 0.855], ["O", 0.83, 0.6571, 0.9635], ["Zr", 0.8216, 0.9567, 0.9313], ["Zr", 0.8069, 0.5295, 0.8127], ["O", 0.34, 0.6736, 0.6595], ["O", 0.2715, 0.8546, 0.8921], ["O", 0.1446, 0.4792, 0.7181], ["O", 0.5057, 0.4974, 0.9635], ["N", 0.3408, 0.172, 0.6649], ["Zr", 0.6473, 0.6851, 0.6927], ["O", 0.4567, 0.5488, 0.7186], ["N", 0.1524, 0.2134, 0.7175], ["O", 0.2146, 0.8649, 0.8352], ["O", 0.0581, 0.5833, 0.8394], ["N", 0.6869, 0.3723, 0.7755], ["O", 0.9713, 0.9787, 0.9615], ["O", 0.2647, 0.9805, 0.7283], ["Zr", 0.3815, 0.3763, 0.8233], ["N", 0.5807, 0.3771, 0.84], ["Zr", 0.2233, 0.715, 0.9302], ["O", 0.9791, 0.6793, 0.788], ["Zr", 0.0586, 0.7564, 0.8682], ["O", 0.5038, 0.5109, 0.6601], ["N", 0.4367, 0.4785, 0.903], ["Zr", 0.6443, 0.6003, 0.8765], ["O", 0.8305, 0.3265, 0.9092], ["O", 0.7581, 0.3386, 0.7125], ["N", 0.4942, 0.5813, 0.8419], ["O", 0.3435, 0.7447, 0.7251], ["Zr", 0.841, 0.5193, 0.9361], ["Zr", 0.4787, 0.3288, 0.9321], ["O", 0.9988, 0.4925, 0.9613], ["Zr", 0.6886, 0.0042, 0.689], ["N", 0.1892, 0.3728, 0.8459], ["Zr", 0.0173, 0.2961, 0.6904], ["O", 0.6631, 0.836, 0.6591], ["O", 0.8982, 0.2324, 0.7822], ["N", 0.3424, 0.6664, 0.9607], ["O", 0.2529, 0.8655, 0.7789], ["N", 0.71, 0.7636, 0.9071], ["O", 0.7576, 0.9235, 0.7867], ["Zr", 0.6473, 0.143, 0.938], ["O", 0.9717, 0.8874, 0.7202], ["Zr", 0.8813, 0.9894, 0.7471], ["Zr", 0.1964, 0.6732, 0.6882], ["O", 0.522, 0.0197, 0.6616], ["O", 0.6634, 0.833, 0.964], ["N", 0.1676, 0.8326, 0.664]]}, "definitions": "The barrier for holes is the channel's valence edge less the insulator's, and that for electrons is the insulator's conduction edge less the channel's. By our own rule, the glass's valence edge passes over one filled level for every 20 anions, which in oxides usually puts it 0.2 to 0.7 eV under the highest, and with nitrogen can put it further. Its conduction edge passes over up to as many empty levels that are spread over fewer than ten atoms.", "run_times": ["r²SCAN and HSE06 on the channel's crystal (8 atoms): 8 s on 16 vCPUs (Intel Xeon).", "melt, quench and vibrations of the glass with PET-MAD, 6 runs (104 atoms): 971 to 1,063 s each on 4 vCPUs (Intel Xeon).", "r²SCAN relaxation of the glass in the DFT code, 6 runs (104 atoms): 170 to 737 s each on 16 vCPUs (AMD EPYC, Intel Xeon).", "levels of the glass in the DFT code, once with HSE06 and twice with dielectric-dependent PBE0, 6 runs (104 atoms): 196 to 288 s each on 16 vCPUs (AMD EPYC).", "melt and quench of the insulator on the channel with PET-MAD, 10 runs (277 atoms): 1,264 to 1,665 s each on 16 vCPUs (AMD EPYC).", "r²SCAN relaxation of the stack in the DFT code, 10 runs (373 atoms): 171 to 679 s each on 16 vCPUs (AMD EPYC, Intel Xeon)."]}